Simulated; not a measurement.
{"formula": "SrCoSi2", "space_group": "Cmcm", "property": "Bader charges", "method": {"name": "r²SCAN, with Bader's analysis of the density", "program": "our DFT code", "known_error": "In our tests on over 100 crystals, our DFT code's and VASP's mean charges of an element differed by 0.01 e in the median, and by about 0.3 e at most, in perchlorates, where our DFT code's match a calculation with all the electrons."}, "notes": ["A Bader charge is not an oxidation state: in a salt it's usually smaller, and in an alloy it also counts how the atoms share the space.", "Our own script averages the atoms' charges, and gives any maximum of the density on a bond between two like atoms of a non-metal or metalloid to those atoms.", "Electrons between the atoms, as in an electride, count as an atom's unless the density has a maximum there.", "The remaining notes are on the crystal's structure and ground state.", "r²SCAN puts the magnetic metals Cr, Fe and Co too low in energy beside many of their compounds, so one that has been made can seem unstable, most of all where that element is among its competing phases."], "caution": "The crystal's structure or ground state is in some doubt; see the notes after the results.", "structure": {"cell": {"a": 3.821, "b": 11.579, "c": 6.555}, "sites": [["Sr", "4c", 0, 0.0513, 0.25], ["Co", "4c", 0, 0.7822, 0.25], ["Si", "8f", 0, 0.3161, 0.0594]], "relaxed_in": "r²SCAN", "starting_structure": "a guess, made by putting other elements into a known structure and scaling its cell"}, "values": {"mean_charges_e": {"Sr": 1.31, "Co": -0.9, "Si": -0.2}, "mean_basin_volumes_Å3": {"Sr": 18.8, "Co": 15.3, "Si": 19.2}}, "ground_state": {"method": "r²SCAN", "program": "our DFT code", "energy_above_hull_meV_per_atom": 44, "magnetic_order": "none"}, "notes_on_the_results": {"notes": ["The remaining notes are on the crystal's structure and ground state.", "The crystal's relaxation moved far from the starting structure."]}, "run_times": {"this_property": ["Our DFT code, r²SCAN single point with Bader charges (8 atoms, 600 k-points): 22 s on 4 vCPUs (AMD EPYC)."]}}